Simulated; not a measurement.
{"formula": "Ir2CuZn3", "space_group": "Cmmm", "property": "electric field gradients and quadrupole couplings", "method": {"name": "r²SCAN", "program": "dft", "known_error": "These runs use's own PAW data, which differ from the ground state's."}, "notes": ["The gradients are for atoms at rest. Vzz is the tensor's principal value of largest size. A coupling is the size of eQVzz/h, for the isotope's tabulated quadrupole moment Q (Stone, IAEA, INDC(NDS)-0833, 2021). A site's number counts its element's sites in the structure's order.", "Spin–orbit coupling is left out, which can move the gradients at and beside Ir. In our tests it moved some heavy elements' by next to nothing, and Bi's in Bi₂Se₃ by over half."], "caution": "Some of these results are doubtful; see the notes after them.", "structure": {"cell": {"a": 4.124, "b": 12.438, "c": 3.1}, "sites": [["Ir", "4i", 0, 0.3398, 0], ["Cu", "2a", 0, 0, 0], ["Zn", "2c", 0.5, 0, 0.5], ["Zn", "4j", 0, 0.1682, 0.5]], "relaxed_in": "r²SCAN", "starting_structure": "a calculated one from the Alexandria database"}, "values": {"sites": {"Ir": {"Vzz_1e21_V_per_m2": 1.23, "asymmetry": 0.5, "Vzz_axis": "along c", "isotope": "191Ir", "quadrupole_coupling_size_MHz": 24.3, "highest_NQR_line_MHz": 12.7}, "Cu": {"Vzz_1e21_V_per_m2": 4.31, "asymmetry": 0.15, "isotope": "63Cu", "quadrupole_coupling_size_MHz": 22.9, "highest_NQR_line_MHz": 11.5}, "Zn1": {"Vzz_1e21_V_per_m2": 7.57, "asymmetry": 0.35, "isotope": "67Zn", "quadrupole_coupling_size_MHz": 22.3, "highest_NQR_line_MHz": 6.54}, "Zn2": {"Vzz_1e21_V_per_m2": 3.37, "asymmetry": 0.64, "isotope": "67Zn", "quadrupole_coupling_size_MHz": 9.94, "highest_NQR_line_MHz": 2.79}}}, "ground_state": {"method": "r²SCAN", "program": "dft", "energy_above_hull_meV_per_atom": 12, "magnetic_order": "none"}, "notes_on_the_results": {"notes": ["By Löwdin's projections in the DFT code, Ir's d orbitals hold 8.55 electrons, and dxy + dx²−y² − (dxz + dyz)/2 − dz² is +0.10, with z along the axis of Vzz. These counts move charge from anions to cations, so they compare only between sites with like neighbours, and to about 0.03 electron. A positive imbalance makes Vzz more positive, but uneven p orbitals, which aren't counted, often outweigh it.", "The gradient at Ir is less sure than the known error says.", "At Cu, Zn1 and Zn2, a coarser mesh of k-points may change the gradient by up to a quarter, or by 0.04 × 10²¹ V/m² where it is small."]}, "run_times": {"this_property": ["r²SCAN single point with electric field gradients (6 atoms, 5,100 k-points): 39 s on 4 vCPUs (Intel Xeon).", "r²SCAN single point with electric field gradients on a coarser k-mesh as a check (6 atoms, 2,400 k-points): 26 s on 4 vCPUs (Intel Xeon).", "r²SCAN single point (6 atoms, 1,080 k-points): 20 s on 4 vCPUs (AMD EPYC).", "Together these used 5.7 vCPU-minutes."]}}